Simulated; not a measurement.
{"formula": "CsCdAlF6", "space_group": "Imma", "property": "refractive index and optical absorption", "method": {"name": "r²SCAN by independent particles, moved to HSE06's gap, without excitons, local fields, phonons or spin–orbit coupling", "program": "dft", "known_error": "In our tests on 54 crystals with direct gaps over 1.2 eV, it missed the refractive index measured below the gap by 3% on average, while Abbe numbers were about a quarter too high, and absorption near the edge was often only half the measured."}, "notes": ["The onsets rest on HSE06's gap, which is too narrow in such halides, and leave out excitons, which lower a real edge and so take back part of that error. In our tests on five, that gap lay from 1.5 eV under the measured edge of absorption to 0.3 above it.", "The remaining notes are on the crystal's structure and ground state.", "The gap of a halide in r²SCAN is typically 25 to 35% too narrow, by our tests."], "values": {"refractive_index_at_long_wavelengths": 1.46, "electronic_permittivity": 2.14, "refractive_index_at_589_nm": 1.47, "birefringence_at_long_wavelengths": 0.005, "birefringence_at_589_nm": 0.006, "abbe_number": 92, "onset_of_direct_absorption_at_1_per_μm_eV": 7.91, "onset_above_band_gap_eV": 1.09, "onset_of_direct_absorption_at_10_per_μm_eV": 8.26, "direct_absorption_at_589_nm_per_μm": 0, "efficiency_of_an_ideal_solar_cell_0.5_μm_thick_by_direct_absorption_percent": 0.0}, "structure": {"cell": {"a": 7.248, "b": 7.657, "c": 10.259}, "sites": [["Cs", "4e", 0, 0.25, 0.6048], ["Cd", "4a", 0, 0, 0], ["Al", "4c", 0.25, 0.25, 0.25], ["F", "4e", 0, 0.25, 0.261], ["F", "4e", 0, 0.25, 0.8987], ["F", "16j", 0.2402, 0.0841, 0.1261]], "relaxed_in": "r²SCAN", "starting_structure": "a calculated one from the Alexandria database"}, "ground_state": {"method": "r²SCAN", "program": "dft", "energy_above_hull_meV_per_atom": 0, "magnetic_order": "none"}, "notes_on_the_results": {"notes": ["Every transition is moved up by 1.36 eV, which makes the least direct gap 6.82 eV, as in HSE06. That is also its band gap.", "The transition across r²SCAN's least direct gap, at Γ, is forbidden or nearly so: its Kane energy 2|p|²/m is under 0.01 eV. The first transition at that point whose mean Kane energy is 1 eV or more lies 1.14 eV higher.", "Direct absorption that is under 1 per μm, but can still matter in a thick piece, begins at the least direct gap of 6.82 eV.", "Some polarisation reaches 1 per μm at 7.83 eV, and at 7.92 eV all of them do, a spread of 0.09 eV. By axis, it is first reached at 7.91 eV along a, 7.83 eV along b and 7.92 eV along c.", "Up to 14 eV, the mean ε₂, smoothed by 0.1 eV, has peaks of 0.92 at 8.9 eV and 1.3 at 12.9 eV."]}, "run_times": {"this_property": ["HSE06 single point with band energies (18 atoms, 3×3×3 k-mesh, bands at 5 k-points): 27 s on 16 vCPUs (Intel Xeon).", "r²SCAN single point with independent-particle optics (18 atoms, 4×4×4 k-mesh, 133 bands, k·p interpolation between the k-points): 1.7 min on 4 vCPUs (Intel Xeon).", "r²SCAN single point with independent-particle optics (18 atoms, 4×4×4 k-mesh, 1 k-point for the optics, 37 empty bands): 32 s on 4 vCPUs (Intel Xeon).", "Together these used 16 vCPU-minutes."]}}